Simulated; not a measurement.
{"formula": "B6O", "space_group": "R-3m", "property": "self-trapping of a carrier as a small polaron", "of": {"carrier": "electron"}, "method": {"name": "r²SCAN supercell at one k-point, searched from several distortions in PBEsol, with the carrier's self-interaction avoided by taking its energy from an orbital of the distorted, neutral cell and its forces from a run with a twentieth of it", "program": "VASP 6.6.1, with our DFT code for the permittivities", "known_error": "In 34 cases in oxides and halides, of which only three were free holes, it agreed with measurement on whether a carrier traps itself."}, "notes": ["A starting distortion around a single atom was calculated for B, and for no other element.", "The remaining notes are on the crystal's structure and ground state.", "The gap in r²SCAN is typically 20 to 30% too narrow, by our tests."], "values": {"trapping_energy_eV": 0.0}, "structure": {"cell": {"a": 5.372, "c": 12.28}, "sites": [["B", "18h", 0.1105, 0.8895, 0.3875], ["B", "18h", 0.1581, 0.8419, 0.1404], ["O", "6c", 0, 0, 0.1218]], "relaxed_in": "r²SCAN", "starting_structure": "a measured one from the Crystallography Open Database"}, "ground_state": {"method": "r²SCAN", "program": "our DFT code", "energy_above_hull_meV_per_atom": 0, "magnetic_order": "none"}, "notes_on_the_results": {"notes": ["The supercell has 112 atoms, and its images lie 10.3 Å apart. In that cell, at one mean-value k-point, away from Γ, VASP relaxed four starting distortions with PBEsol, in which none bound the electron, and then the likeliest of them with r²SCAN. In r²SCAN, at that k-point, the undistorted cell's lowest empty orbital is 73% on B and 27% on O, counting only what lies within spheres about the atoms, which would miss much of it if it is s-like.", "No self-trapped electron was found. From the likeliest starting structure it spread too far to count as localised in both functionals, even when the forces that it exerts on the atoms were artificially increased. So the trapping energy is given as 0. A large polaron, wider than the cell, isn't ruled out."]}, "run_times": {"this_property": ["Our DFT code, r²SCAN single point (14 atoms, 108 k-points): 3 s on 4 vCPUs (AMD EPYC 9R45).", "Our DFT code, r²SCAN DFPT Γ-point phonons, permittivity and Born charges with their ground state (14 atoms, 175 k-points, further k-points of its own for the field's response): 12 s on 16 vCPUs (AMD EPYC)."]}}